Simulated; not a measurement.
{"formula": "Cu6IrO8Br", "space_group": "Fm-3m", "property": "relaxed structure and formation energy", "method": {"name": "r²SCAN", "program": "dft", "known_error": "On oxides and halides in our tests, it missed measured formation enthalpies by 0.07 eV per atom and volumes by 1% on average. Its competing phases and elements may have used any of our builds. Put on one zero, their energies agreed within 0.13 meV per atom in nine of ten, but about one magnetic run in fifty ended in another state."}, "notes": ["A learned potential took the relaxation's first steps, and DFT finished it. No distortion of lower symmetry was looked for, except any that an order of spins or orbitals brings, so the crystal may be unstable against one.", "The values with spin–orbit coupling rest on a further run, with no atom moved and the spins started along c. All the others leave it out.", "The hull is built from a list of measured and predicted phases of these elements, in the same method. Most of those were relaxed by a learned potential and then loosely by DFT, which in a few left the potential's cell as it was.", "In our tests the cohesive energies of 22 transition metals missed by 0.4 eV per atom on average, and a compound carries its elements' errors in proportion.", "The formation energy is relative to fcc Cu, fcc Ir, O₂ molecules and solid Br₂.", "Our list of phases has no other structure of this formula, so none was compared.", "r²SCAN binds monovalent Cu in oxides too weakly against divalent Cu and the metal, by about 0.1 eV for each Cu atom in our test against measurement. So it makes Cu₂O unstable against CuO and Cu, though the real one is stable.", "Its gap is called direct or indirect in the zone of the magnetic cell, which is twice as large as the crystal's primitive cell and folds its bands.", "r²SCAN can choose the wrong magnetic order, or give one to a crystal that really has none."], "caution": "Some of these results are doubtful; see the notes after them.", "values": {"formation_energy_eV_per_atom": -0.773, "energy_above_hull_meV_per_atom": 0, "cohesive_energy_eV_per_atom": 4.18, "band_gap_eV": 0.43, "gap_is_direct": false, "least_direct_gap_eV": 0.45, "density_g_per_cm3": 6.96, "volume_Å3_per_atom": 11.64, "magnetic_order": "antiferromagnetic", "kind_of_order_is_decided_in_this_method": true, "net_moment_μB_per_formula_unit": 0.0, "formation_energy_with_spin_orbit_eV_per_atom": -0.78, "band_gap_with_spin_orbit_eV": 0.41, "dimensions_of_bonding": 3, "is_polar": false, "nearest_neighbours_Å": {"Cu–O": 1.92, "Ir–O": 2.12, "Cu–Br": 3.21}, "neighbours": {"Cu": "4 O at 1.92 Å, 2 Ir at 3.21 Å, 8 Cu at 3.21 Å and 2 Br at 3.21 Å", "Ir": "8 O at 2.12 Å [IrO₈ cube]", "O": "3 Cu at 1.92 Å and 1 Ir at 2.12 Å", "Br": "12 Cu at 3.21 Å"}, "lowest_mixture_of_other_formulas": [{"formula": "CuO", "space_group": "C2/c", "share_of_atoms": 0.625, "formation_energy_eV_per_atom": -0.771, "structure_is_from": "the Materials Project"}, {"formula": "CuIr2O6", "space_group": "P4_2/mnm", "share_of_atoms": 0.281, "formation_energy_eV_per_atom": -0.84, "structure_is_by_analogy": true}, {"formula": "CuBr2", "space_group": "C2/m", "share_of_atoms": 0.094, "formation_energy_eV_per_atom": -0.443, "structure_is_from": "the Materials Project"}], "energy_above_that_mixture_meV_per_atom": -13}, "structure": {"cell": {"a": 9.066}, "sites": [["Cu", "24d", 0, 0.25, 0.25], ["Ir", "4a", 0, 0, 0], ["O", "32f", 0.1351, 0.1351, 0.1351], ["Br", "4b", 0.5, 0.5, 0.5]], "relaxed_in": "r²SCAN", "before_relaxation": {"source": "a calculated one, made by putting other elements into a structure from the Materials Project or the Crystallography Open Database and relaxing it with the learned potential PET-OMat", "space_group": "Fm-3m", "cell": {"a": 9.166}, "sites": [["Cu", "24d", 0, 0.25, 0.25], ["Ir", "4a", 0, 0, 0], ["O", "32f", 0.1353, 0.1353, 0.1353], ["Br", "4b", 0.5, 0.5, 0.5]]}}, "notes_on_the_results": {"notes": ["Through its 4 O and 2 Br, Cu shares edges with 8 Cu and 2 Ir, and corners with 14 Cu (Cu–Br–Cu 90 to 180°). Through its 8 O, Ir shares edges with 12 Cu.", "In its magnetic order, a distortion shifts atoms by up to 0.04 Å, which is averaged out in the structure that is given.", "Spin–orbit coupling changes the gap by at most a third, and on average narrows the direct gaps by under a third of the least one, so the bands are taken not to be inverted by it. Its band edges weren't searched for again with spin–orbit coupling, so its gap with that may be too wide.", "Without a U, the gap in r²SCAN of a compound with moments on an open d shell can be several times too narrow."]}, "run_times": {"relaxation_and_ground_state": ["The learned potential PET-MAD, first guess at the structure, which DFT may not use (16 atoms): 13 s on 4 vCPUs (Intel Xeon).", "r²SCAN single point, 8 runs (16 atoms): from 8 s (5×5×5 k-mesh, light settings) to 25 s (5×5×5 k-mesh, spin-polarised, light settings) on 4 vCPUs (Intel Xeon), summing to 2.0 min.", "r²SCAN single point, 10 runs (32 atoms, 64 k-points, spin-polarised, light settings): 13 to 72 s each on 16 vCPUs (Intel Xeon), summing to 5.0 min.", "r²SCAN relaxation, 6 runs (spin-polarised): from 15 s (16 atoms, 6×6×6 k-mesh, 5 steps) to 53 s (32 atoms, 96 k-points, 2 steps) on 16 vCPUs (Intel Xeon), summing to 2.9 min.", "r²SCAN single point with band energies, 3 runs (32 atoms, spin-polarised): from 39 s (36 k-points, bands at 12 k-points) to 86 s (96 k-points, bands at 59 k-points) on 16 vCPUs (Intel Xeon), summing to 3.1 min.", "r²SCAN+SOC single point with band energies (32 atoms, 36 k-points, bands at 12 k-points): 75 s on 16 vCPUs (Intel Xeon).", "Together these used 3.4 vCPU-hours."]}}